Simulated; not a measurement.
{"formula": "ScVRu2", "space_group": "P4/mmm", "property": "electric field gradients and quadrupole couplings", "method": {"name": "r²SCAN", "program": "dft", "known_error": "In our tests on 74 crystals, 83 quadrupole couplings of various elements lay typically 10% from the measured ones, and within 25% four times in five, though small ones can be far off."}, "notes": ["The gradients are for atoms at rest. Vzz is the tensor's principal value of largest size. A coupling is the size of eQVzz/h, for the isotope's tabulated quadrupole moment Q (Stone, IAEA, INDC(NDS)-0833, 2021)."], "caution": "Some of these results are doubtful; see the notes after them.", "values": {"sites": {"Sc": {"Vzz_1e21_V_per_m2": 0.89, "asymmetry": 0.0, "isotope": "45Sc", "quadrupole_coupling_size_MHz": 4.76, "highest_NQR_line_MHz": 1.02}, "V": {"Vzz_1e21_V_per_m2": -0.13, "asymmetry": 0.0, "Vzz_axis": "along c", "isotope": "51V", "quadrupole_coupling_size_MHz": 0.16, "highest_NQR_line_MHz": 0.034}, "Ru": {"Vzz_1e21_V_per_m2": 2.68, "asymmetry": 0.53, "isotope": "101Ru", "quadrupole_coupling_size_MHz": 29.8, "highest_NQR_line_MHz": 8.5}}}, "structure": {"cell": {"a": 4.364, "c": 3.077}, "sites": [["Sc", "1a", 0, 0, 0], ["V", "1c", 0.5, 0.5, 0], ["Ru", "2e", 0, 0.5, 0.5]], "relaxed_in": "r²SCAN", "starting_structure": "a calculated one from the Alexandria database"}, "ground_state": {"method": "r²SCAN", "program": "dft", "energy_above_hull_meV_per_atom": 47, "magnetic_order": "none"}, "notes_on_the_results": {"notes": ["At V, a coarser mesh of k-points changes the gradient by 7%.", "By Löwdin's projections, V's d orbitals hold 3.74 electrons, and dxy + dx²−y² − (dxz + dyz)/2 − dz² is 0.00, with z along the axis of Vzz. These counts move charge from anions to cations, so they compare only between sites with like neighbours, and to about 0.03 electron. A positive imbalance makes Vzz more positive, but uneven p orbitals, which aren't counted, often outweigh it.", "At Sc and Ru, a coarser mesh of k-points may change the gradient by up to a quarter, or by 0.04 × 10²¹ V/m² where it is small.", "The remaining notes are on the crystal's structure and ground state.", "The crystal lies 47 meV per atom above another structure of this formula, one from OQMD in space group P4/mmm too but with its atoms arranged differently."]}, "run_times": {"this_property": ["r²SCAN single point with electric field gradients (4 atoms, 16,848 k-points): 14 s on 16 vCPUs (Intel Xeon).", "r²SCAN single point with electric field gradients (4 atoms, 6,422 k-points): 23 s on 4 vCPUs (Intel Xeon).", "r²SCAN single point (4 atoms, 3,564 k-points): 19 s on 4 vCPUs (Intel Xeon).", "Together these used 6.5 vCPU-minutes."]}}